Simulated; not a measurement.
{"formula": "Sb2Te3", "space_group": "R-3m", "property": "shifts of the vibrations at Γ with pressure", "method": {"name": "harmonic modes at Γ, from force constants by displacements in r²SCAN+rVV10, in cells with 1% less and more volume, with the shape and atoms relaxed", "program": "The DFT code, with our own scripts for the modes and their slopes", "known_error": "In our tests on 14 insulators without moments, half of 62 measured slopes, all under 10 cm⁻¹ per GPa, were met within 0.4, and nine in ten within 1.1."}, "notes": ["A Grüneisen parameter is −d ln ν/d ln V, and a slope is that times the frequency over the bulk modulus, both at zero pressure and 0 K.", "Under 50 cm⁻¹ neither a Grüneisen parameter nor a slope counts as a value, since a small error in the forces can change them much.", "In our tests, two codes' Grüneisen parameters differed by up to 0.15 for lines above 170 cm⁻¹, and mostly by up to 0.4 for those from 90 to 150, and none under 90 was compared. For a line near 90 cm⁻¹ that pressure softens fast, they were −5.9 and −4.4.", "Polar modes are taken at their transverse frequencies.", "The values leave out spin–orbit coupling.", "The remaining notes are on the crystal's structure and ground state.", "The ground state's two gaps alone don't show whether spin–orbit coupling has inverted the bands.", "Without spin–orbit coupling, a narrow gap in r²SCAN+rVV10 of a compound of Sb, Te, Hg or Tl can be too wide as well as too narrow.", "With spin–orbit coupling a gap in r²SCAN+rVV10 is usually too narrow, unless the bands are inverted, so it needn't be nearer the real one than the gap without."], "caution": "The crystal's structure or ground state is in some doubt; see the notes after the results.", "values": {"highest_mode_slope_cm-1_per_GPa": 1.9, "highest_mode_gruneisen_parameter": 0.31, "least_gruneisen_parameter_of_modes_from_50_cm-1": 0.1, "modes": [{"frequency_cm-1": 48, "symmetry": "Eg", "allowed_in": "Raman", "gruneisen_parameter": null, "slope_cm-1_per_GPa": null, "kinetic_energy_and_motion": "Sb 59%, Te 41%"}, {"frequency_cm-1": 63, "symmetry": "Eu", "allowed_in": "infrared", "gruneisen_parameter": 1.5, "slope_cm-1_per_GPa": 3.3, "kinetic_energy_and_motion": "Sb 61%, Te 39%; stretches Sb–Te"}, {"frequency_cm-1": 70, "symmetry": "A1g", "allowed_in": "Raman", "gruneisen_parameter": 1.6, "slope_cm-1_per_GPa": 3.9, "kinetic_energy_and_motion": "Te 64%, Sb 36%"}, {"frequency_cm-1": 103, "symmetry": "Eu", "allowed_in": "infrared", "gruneisen_parameter": 0.4, "slope_cm-1_per_GPa": 1.6, "kinetic_energy_and_motion": "Te 100%"}, {"frequency_cm-1": 112, "symmetry": "A2u", "allowed_in": "infrared", "gruneisen_parameter": 0.3, "slope_cm-1_per_GPa": 1.3, "kinetic_energy_and_motion": "Te 98%"}, {"frequency_cm-1": 115, "symmetry": "Eg", "allowed_in": "Raman", "gruneisen_parameter": 0.9, "slope_cm-1_per_GPa": 3.8, "kinetic_energy_and_motion": "Te 59%, Sb 41%; stretches Sb–Te"}, {"frequency_cm-1": 156, "symmetry": "A2u", "allowed_in": "infrared", "gruneisen_parameter": 0.1, "slope_cm-1_per_GPa": 0.5, "kinetic_energy_and_motion": "Sb 59%, Te 41%; stretches Sb–Te"}, {"frequency_cm-1": 172, "symmetry": "A1g", "allowed_in": "Raman", "gruneisen_parameter": 0.31, "slope_cm-1_per_GPa": 1.9, "kinetic_energy_and_motion": "Sb 64%, Te 36%; stretches Sb–Te"}], "bulk_modulus_GPa": 28, "percent_change_of_axes_for_1_percent_of_volume": {"a": 0.17, "c": 0.65}}, "measured": ["The measured highest Raman-active phonon that isn't an LO mode is 165 cm⁻¹, at room temperature, by Raman spectroscopy, on a single crystal (Sultana et al., arXiv:1804.02131, 2018).", "A measured frequency includes anharmonicity, which a harmonic one leaves out, and a mode that the measurement doesn't see can lie higher.", "Measured: bulk modulus 44.8 GPa (single crystal).", "Measured: bulk modulus 36.1 GPa (alpha, rhombohedral, powder, equation of state from earlier experiments)."], "structure": {"cell": {"a": 4.284, "c": 31}, "sites": [["Sb", "6c", 0, 0, 0.3971], ["Te", "3a", 0, 0, 0], ["Te", "6c", 0, 0, 0.2148]], "relaxed_in": "r²SCAN+rVV10", "starting_structure": "a measured one from the Crystallography Open Database"}, "ground_state": {"method": "r²SCAN+rVV10", "program": "dft", "energy_above_hull_meV_per_atom": 0, "magnetic_order": "none"}, "notes_on_the_results": {"notes": ["A separate calculation of its harmonic spectrum, by frozen waves, found no imaginary mode at its own wavevectors.", "The remaining notes are on the crystal's structure and ground state.", "Learned potentials relaxed some other structures of this formula and put them higher, and DFT didn't calculate them, so one may still be lower."]}, "run_times": {"this_property": ["r²SCAN+rVV10 relaxation in a fixed cell, 7 runs (5 atoms, 338 k-points): from 6 s (1 step) to 28 s (4 steps) on 16 vCPUs, summing to 99 s.", "r²SCAN+rVV10 finite-difference Γ-point phonons with their ground state, 4 runs (5 atoms): from 51 s (338 k-points) to 3.3 min (968 k-points) on 16 vCPUs (AMD EPYC), summing to 6.8 min.", "Together these used 2.2 vCPU-hours."]}}